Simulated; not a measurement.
{"material": "amorphous In₁₈Sb₆Se₇₆", "nominal_atomic_percent": {"In": 18.0, "Sb": 6.0, "Se": 76.0}, "how_its_cells_were_made": "A learned potential (a NEP) cooled 6 melts of about 100 atoms (starting temperature 1200 K) at 0.7 to 6.3 K/ps, under 0.3 GPa, and another, PET-MAD, annealed them. VASP, in r²SCAN+rVV10 without spin, then relaxed each glass's atoms and volume at 0 K. The melts were cooled under a load, which was chosen to bring six trial glasses near their measured densities. So fast a quench leaves more disorder than a real glass has, and the composition may really crystallise or unmix.", "cells": 6, "density": {"method": "The volume that VASP's r²SCAN+rVV10 gave after the learned potential's quench.", "known_error": "It was about 4% under the measured density in 32 chalcogenide glasses and films.", "g_per_cm3": 5.01}, "thermal_conductivity": {"method": "Calculated by the harmonic theory of Allen and Feldman, in r²SCAN+rVV10 without spin, by our plane-wave PAW DFT code. That relaxed each cell's atoms again at its volume, to 0.003 eV/Å, and found its force constants by perturbation theory, at 300 eV and Γ. They were interpolated to 4×4×4 wavevectors, with the long-ranged forces of the Born charges. Those forces are left out in cells 3 and 4, where the filled and empty levels at that k-point, which may be a defect's, lie within 0.5 eV, and the levels there are smeared by 0.05 eV. A mode's diffusivity sums its couplings to the others by the heat flux, and we gave that sum's delta function a Gaussian's standard deviation of 0.36 to 0.37 meV, which is four spacings of the lower half of the modes. The modes have Bose–Einstein statistics, and the structure is frozen at every temperature. Anharmonicity, the long free paths of sound waves, any electrons' heat and a film's interfaces are left out.", "known_error": "It usually reads low, and it failed its check on changes. For about 35 chalcogenide glasses and films at room temperature, it gave a median of about 0.75 of the measured value, and 0.6 to 1.15 for eight in ten. Most bulk selenides read about 0.7, as did Ge₂Sb₂Te₅, the best-measured film, while one laboratory's films and two Te-rich glasses mostly read high. It followed the changes among bulk Ge–Ga–Se glasses, but among like tellurides it did worse than assuming none. Other temperatures are unchecked, and many such glasses soften or crystallise below 600 K.", "numerical_tests": "In tests on about ten chalcogenide cells, another k-point moved the value at 300 K by up to 4%, and the recommended 500 eV by about 1% at most. Leaving out the Born charges' forces lowered it by 2 to 6%. VASP's force constants, with our own sum, gave 7% more in one cell. Twice the atoms moved GeSe₂'s by −1 ± 3%.", "cautions": ["Some of these results are doubtful; see the notes after them."], "at_300_k_w_per_m_k": 0.169, "its_standard_error_over_the_cells": 0.006, "by_cell_at_300_k_w_per_m_k": {"1": 0.151, "2": 0.174, "3": 0.179, "4": 0.152, "5": 0.173, "6": 0.186}, "thermal_diffusivity_at_300_k_mm2_per_s": 0.124, "by_temperature_w_per_m_k": {"100 K": 0.153, "150 K": 0.162, "200 K": 0.166, "250 K": 0.168, "300 K": 0.169, "400 K": 0.17, "500 K": 0.171, "600 K": 0.171}, "notes_on_the_results": {"cautions": ["In cells 3 and 6, some interpolated modes away from Γ are imaginary, and are left out."]}}, "minimum_thermal_conductivity": {"method": "Cahill and Pohl's formula, for comparison, with the speeds of sound from Voigt's averages of VASP's r²SCAN+rVV10 elastic constants. For those a learned potential proposed how the ions follow a strain.", "known_error": "It reads high. For about 35 chalcogenides, the value at 300 K was a median 1.3 times the measured one, and 1.1 to 2.1 for eight in ten. Such cells' Young's moduli average about 14% under the measured ones, so the speeds are probably a little low.", "longitudinal_and_transverse_speeds_km_per_s": [2.42, 1.32], "at_300_k_w_per_m_k": 0.29, "at_high_temperature_w_per_m_k": 0.3}, "thermodynamics": {"method": "Our harmonic sums over the same r²SCAN+rVV10 modes of our DFT code, at constant volume.", "known_error": "They weren't checked against measurements. They leave out anharmonicity, expansion, the glass transition and the configurational entropy.", "heat_capacity_j_per_g_k": {"100 K": 0.212, "150 K": 0.245, "200 K": 0.26, "250 K": 0.268, "300 K": 0.273, "400 K": 0.277, "500 K": 0.279, "600 K": 0.281}, "vibrational_entropy_at_300_k_j_per_k_and_mole_of_atoms": 43.6, "zero_point_energy_mev_per_atom": 23.2}, "vibrations": {"method": "Our sums over the same harmonic r²SCAN+rVV10 modes and Allen–Feldman diffusivities of our DFT code, with the cells pooled. A participation ratio is 1 where all atoms share a mode's energy equally.", "known_error": "They weren't checked against measurements. In four cells of various glasses, VASP's wavenumbers agreed within about 5 cm⁻¹ (root mean square). So small a cell describes the lowest band poorly, and overstates a localised mode's participation ratio.", "columns": ["per cent of the modes", "their mean diffusivity in mm²/s", "per cent of the conductivity at 300 K", "their mean participation ratio at Γ", "per cent of the infrared intensity at Γ, by the Born charges of cells 1, 2, 5 and 6"], "by_wavenumber_per_cm": {"0 to 20": [2.4, 0.494, 10.1, 0.32, 0.6], "20 to 40": [9.2, 0.283, 21.9, 0.47, 2.4], "40 to 60": [12.3, 0.204, 20.9, 0.47, 4.1], "60 to 80": [11.4, 0.16, 15.2, 0.46, 6.3], "80 to 100": [9.8, 0.125, 10.1, 0.43, 7.3], "100 to 120": [8.1, 0.095, 6.3, 0.34, 8.9], "120 to 140": [6.3, 0.065, 3.4, 0.23, 9.5], "140 to 160": [7.1, 0.058, 3.3, 0.21, 12.1], "160 to 180": [7.3, 0.058, 3.3, 0.21, 14.9], "180 to 200": [6.7, 0.05, 2.6, 0.2, 13.9], "200 to 220": [6.3, 0.038, 1.8, 0.16, 9.9], "220 to 240": [4.8, 0.019, 0.7, 0.1, 5.7], "240 to 260": [4.0, 0.007, 0.2, 0.06, 2.4], "260 to 280": [3.9, 0.004, 0.1, 0.04, 1.7], "280 to 300": [0.3, 0.001, 0.0, 0.02, 0.2], "320 to 340": [0.1, 0.0, 0.0, 0.02, 0.1], "340 to 360": [0.1, 0.0, 0.0, 0.02, 0.1]}}, "dielectric_response": {"method": "Perturbation theory in r²SCAN+rVV10 by our DFT code, on one shifted k-point, with the ions' part from the harmonic modes at Γ. One soft mode can dominate that part in a cell, so these are medians over cells 1, 2, 5 and 6.", "known_error": "These weren't checked against measurements, and defect levels in a quenched cell's gap can inflate them. In 99 chalcogenide cells the electronic constant was a median 6% above that of a method in VASP, and the static one 9%. In cells 2 and 5, the program warned that the k-points may be too few for this response.", "electronic_dielectric_constant": 9.32, "static_dielectric_constant": 20.2, "mean_born_charges_e": {"In": 3.07, "Sb": 3.19, "Se": -0.98}}, "notes_on_the_results": {"remarks": ["4 of the 6 melts showed Bragg peaks at first, and ended amorphous only when cooled again, faster."]}, "run_times": ["r²SCAN+rVV10 relaxation, perturbation theory with a field and Allen–Feldman sums in our DFT code, 4 runs (100 atoms): 1,061 to 1,226 s each on 16 vCPUs (AMD EPYC).", "r²SCAN+rVV10 relaxation, perturbation theory and Allen–Feldman sums in our DFT code, 2 runs (100 atoms): 972 to 1,033 s each on 16 vCPUs (AMD EPYC)."]}